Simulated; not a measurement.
{"formula": "BaTaNbS6", "space_group": "P3", "property": "Pockels effect", "method": {"name": "r²SCAN perturbation theory for χ⁽²⁾, the Raman tensors and the Born charges, and r²SCAN+rVV10 finite displacements for the vibrations at Γ, in a clamped cell at 0 K and at low optical frequency", "program": "The DFT code, with our own scripts for combining those by Veithen, Gonze and Ghosez's formula", "known_error": "In our tests on three crystals whose gaps in r²SCAN are under 1.5 eV, CdSe's r was 0.9 times the measured one, GaAs's 1.4 times, and CuCl's had the wrong sign."}, "notes": ["r is in Voigt's notation, with x along a and z along c. Symmetry gives the entries that aren't listed, and all change sign in the inverted crystal.", "Each largest value is over all polarisations of the light and directions of the field. The field's sense, which isn't given, is the one that makes r positive, and its parts' signs follow that.", "A field E changes the refractive index n by −n³rE/2.", "The values leave out spin–orbit coupling.", "The remaining notes are on the crystal's structure and ground state.", "The gap in r²SCAN+rVV10 is typically 20 to 30% too narrow, by our tests."], "caution": "The crystal's structure or ground state is in some doubt; see the notes after the results.", "values": {"largest_r_pm_per_V": 12.6, "largest_n3r_pm_per_V": 184, "largest_n3r_over_the_permittivity_along_the_field_pm_per_V": 12.4, "of_the_largest_r": {"light_polarised": "along c", "field": "along c", "electrons_part_pm_per_V": 1.9, "ions_part_pm_per_V": 10.7, "clamped_permittivity_along_the_field": 14.9, "vibrations_that_give_most": [{"frequency_cm-1": 58, "part_pm_per_V": 8.2, "kinetic_energy": "62% on Ba, 23% on Ta and 13% on S"}, {"frequency_cm-1": 347, "part_pm_per_V": 1.74, "kinetic_energy": "67% on S and 27% on Nb"}, {"frequency_cm-1": 50, "part_pm_per_V": 1.4, "kinetic_energy": "42% on Nb, 31% on Ta and 19% on S"}]}, "r_pm_per_V": {"r33": 12.6, "r11": -3.08, "r51": 0.86, "r13": -0.71, "r22": -0.33, "r41": -0.17}, "electrons_parts_pm_per_V": {"r33": 1.9, "r11": 1.42, "r51": 1.17, "r13": 0.73, "r22": 0.46, "r41": 0.0}, "ions_parts_pm_per_V": {"r33": 10.7, "r11": -4.5, "r51": -0.31, "r13": -1.44, "r22": -0.78, "r41": -0.17}, "refractive_indices_for_light_polarised": {"across c": 3.089, "along c": 2.447}}, "structure": {"cell": {"a": 6.335, "c": 6.305}, "sites": [["Ba", "1a", 0, 0, 0], ["Ta", "1b", "1/3", "2/3", 0.3879], ["Nb", "1c", "2/3", "1/3", 0.4125], ["S", "3d", 0.0043, 0.3545, 0.6054], ["S", "3d", 0.478, 0.4741, 0.1413]], "relaxed_in": "r²SCAN+rVV10", "starting_structure": "a calculated one from the Alexandria database"}, "ground_state": {"method": "r²SCAN+rVV10", "program": "dft", "energy_above_hull_meV_per_atom": 69, "magnetic_order": "none"}, "notes_on_the_results": {"notes": ["The electrons' response keeps r²SCAN's own gap, which is about 1.3 eV on its k-mesh, though a mesh can miss the band edges. The cell is clamped, as above its acoustic resonances, so the part that a piezoelectric strain adds is left out.", "The product n³r is largest for about the same light and field as r.", "The ratio of n³r to the clamped permittivity along the field is largest for about the same light and field as r.", "The remaining notes are on the crystal's structure and ground state.", "The crystal's relaxation moved far from the starting structure."]}, "run_times": {"this_property": ["r²SCAN DFPT Raman tensors and χ⁽²⁾ with their ground state (9 atoms, 4×4×4 k-mesh, 6×6×6 k-mesh for the density and further k-points of its own for the field's response): 2.3 min on 16 vCPUs (AMD EPYC).", "r²SCAN+rVV10 finite-difference Γ-point phonons with their ground state (9 atoms, 5×5×5 k-mesh): 55 s on 16 vCPUs (AMD EPYC).", "r²SCAN DFPT permittivity and Born charges with their ground state (9 atoms, 5×5×5 k-mesh, further k-points of its own for the field's response): 12 s on 16 vCPUs (Intel Xeon).", "Together these used 55 vCPU-minutes."]}}